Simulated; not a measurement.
{"formula": "ZnPo", "space_group": "F-43m", "property": "relaxed structure and formation energy", "method": {"name": "r²SCAN+rVV10", "program": "our DFT code", "known_error": "On compounds with a large volume per atom in our tests, it missed measured formation enthalpies by 0.06 eV per atom and volumes by 1.7% on average."}, "notes": ["A learned potential took the relaxation's first steps, and DFT finished it. No distortion of lower symmetry was looked for, except any that an order of spins or orbitals brings, so the crystal may be unstable against one.", "The values with spin–orbit coupling rest on a further run, with no atom moved. All the others leave it out. In our tests on six compounds, our DFT code and VASP differed by 0.01 eV per atom on average in the coupling's effect on the formation energy.", "The hull is built from a list of measured and predicted phases of these elements, in the same method. Most of those were relaxed by a learned potential and then loosely by DFT, which in a few left the potential's cell as it was.", "Without spin–orbit coupling, which lowers free atoms of Tl, Pb, Bi and Po, the cohesive energy is too high.", "The density takes Po's mass number as 209.", "Nearly all the compounds of Po from which the hull is built are copies of like elements' compounds, so a missing competing phase is likelier than usual.", "Polonium has no stable isotope, so this crystal is radioactive.", "Without spin–orbit coupling, the gap in r²SCAN+rVV10 of a compound of Pb, Bi or Po can be far wider than the real one, as it is in PbTe and Bi₂Te₃.", "With spin–orbit coupling a gap in r²SCAN+rVV10 is usually too narrow, so it needn't be nearer the real one than the gap without."], "caution": "Some of these results are doubtful; see the notes after them.", "values": {"formation_energy_eV_per_atom": -0.272, "energy_above_hull_meV_per_atom": 0, "cohesive_energy_eV_per_atom": 2.34, "band_gap_eV": 0.17, "gap_is_direct": true, "least_direct_gap_eV": 0.17, "density_g_per_cm3": 7.33, "volume_Å3_per_atom": 31.08, "magnetic_order": "none", "formation_energy_with_spin_orbit_eV_per_atom": -0.175, "band_gap_with_spin_orbit_eV": 0.0, "dimensions_of_bonding": 3, "is_polar": false, "nearest_neighbours_Å": {"Zn–Po": 2.72}, "neighbours": {"Zn": "4 Po at 2.72 Å [tetrahedron]", "Po": "4 Zn at 2.72 Å [tetrahedron]"}, "lowest_mixture_of_other_formulas": [{"formula": "Po", "space_group": "P3_221", "share_of_atoms": 0.5, "formation_energy_eV_per_atom": -0.024, "lies_below_the_elements_reference": true, "structure_is_by_analogy": true}, {"formula": "Zn", "share_of_atoms": 0.5}], "energy_above_that_mixture_meV_per_atom": -260}, "measured": ["Measured at an unlisted temperature: a = 6.309 Å (Witteman et al., Journal of Physical Chemistry 64, 434, 1960; COD 1523089). The relaxed volume is 1.0% smaller.", "Measured: density 7.2 g/cm³ (sphalerite).", "Measured: volume 31.39 Å³/atom (diffraction)."], "structure": {"cell": {"a": 6.288}, "sites": [["Zn", "4a", 0, 0, 0], ["Po", "4c", 0.25, 0.25, 0.25]], "relaxed_in": "r²SCAN+rVV10", "before_relaxation": {"source": "a measured one from the Crystallography Open Database", "space_group": "F-43m", "cell": {"a": 6.309}, "sites": [["Zn", "4a", 0, 0, 0], ["Po", "4c", 0.25, 0.25, 0.25]]}}, "notes_on_the_results": {"notes": ["With a gap as narrow as this crystal's, r²SCAN+rVV10 can put the wrong valley lowest, as it does in Ge.", "The formation energy is relative to hcp Zn and simple cubic Po.", "Another structure of this formula, one built by analogy in space group P6_3mc, lies 2 meV per atom above the crystal, which counts as a tie, and has nearly the same volume.", "The relaxed crystal is itself among the listed phases, and the Materials Project or the COD lists a sample in its space group.", "No moments survive from a start with parallel spins.", "The band gap is direct, at Γ.", "With spin–orbit coupling it has no gap, as the valence and conduction bands touch."]}, "run_times": {"relaxation_and_ground_state": ["Our DFT code, r²SCAN+rVV10 single point, 6 runs (2 atoms): from 1 s (6×6×6 k-mesh, light settings) to 13 s (5×5×5 k-mesh, spin-polarised) on 4 vCPUs, summing to 28 s.", "Our DFT code, r²SCAN+rVV10 relaxation (2 atoms, 7×7×7 k-mesh, 6 steps): 9 s on 4 vCPUs (AMD EPYC 9R05).", "Our DFT code, r²SCAN+rVV10 single point with band energies, 3 runs (2 atoms, 7×7×7 k-mesh): from 4 s (bands at 2 k-points) to 6 s (bands at 72 k-points) on 4 vCPUs (AMD EPYC), summing to 15 s.", "Our DFT code, r²SCAN+rVV10+SOC single point with band energies (2 atoms, 6×6×6 k-mesh, bands at 6 k-points): 13 s on 4 vCPUs (AMD EPYC).", "Together these used 4.3 vCPU-minutes."]}}